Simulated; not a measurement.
{"formula": "Y5NiIr4", "space_group": "P4/mmm", "property": "relaxed structure and formation energy", "method": {"name": "r²SCAN", "program": "our DFT code", "known_error": "On alloys and other crystals with few anions or none in our tests, it missed measured formation enthalpies by 0.05 eV per atom and volumes by 1.5% on average. Its competing phases and elements may have used any of our builds. Put on one zero, their energies agreed within 0.13 meV per atom in nine of ten, but about one magnetic run in fifty ended in another state."}, "notes": ["A learned potential took the relaxation's first steps, and DFT finished it. No distortion of lower symmetry was looked for, except any that an order of spins or orbitals brings, so the crystal may be unstable against one.", "The values with spin–orbit coupling rest on a further run, with no atom moved. All the others leave it out. In our tests on six compounds, our DFT code and VASP differed by 0.01 eV per atom on average in the coupling's effect on the formation energy.", "The hull is built from a list of measured and predicted phases of these elements, in the same method. Most of those were relaxed by a learned potential and then loosely by DFT, which in a few left the potential's cell as it was.", "In our tests the cohesive energies of 22 transition metals missed by 0.4 eV per atom on average, and a compound carries its elements' errors in proportion.", "The states at the Fermi level are averaged over about 0.1 eV.", "A label such as Y1 counts that element's sites, in the structure's order.", "The formation energy is relative to hcp Y (ferromagnetic in r²SCAN, unlike the real metal; the moments lower that metal by about 40 meV per Y atom), ferromagnetic fcc Ni and fcc Ir.", "Our list of phases has no other structure of this formula, so none was compared."], "values": {"formation_energy_eV_per_atom": -0.758, "energy_above_hull_meV_per_atom": 45, "cohesive_energy_eV_per_atom": 6.13, "band_gap_eV": 0.0, "states_at_fermi_level_per_eV_per_atom": 0.44, "unenhanced_sommerfeld_coefficient_mJ_per_K2_per_mol_of_atoms": 1.04, "density_g_per_cm3": 10.68, "volume_Å3_per_atom": 19.78, "magnetic_order": "none", "formation_energy_with_spin_orbit_eV_per_atom": -0.739, "band_gap_with_spin_orbit_eV": 0.0, "states_at_fermi_level_with_spin_orbit_per_eV_per_atom": 0.44, "dimensions_of_bonding": 3, "is_polar": false, "nearest_neighbours_Å": {"Y–Ir": 2.93, "Y–Ni": 2.94}, "neighbours": {"Y1": "8 Ir at 2.96 Å and 6 Y (4 at 3.36 and 2 at 3.51 Å)", "Y2": "8 Ir (4 at 2.95 and 4 at 2.98 Å) and 6 Y (4 at 3.36 and 2 at 3.51 Å)", "Y3": "4 Ir at 2.93 Å, 4 Ni at 2.94 Å and 6 Y (4 at 3.36, 1 at 3.46 and 1 at 3.51 Å)", "Ni": "8 Y at 2.94 Å, 4 Ni at 3.36 Å and 2 Ir at 3.45 Å", "Ir1": "8 Y (4 at 2.95 and 4 at 2.96 Å) and 4 Ir at 3.36 Å", "Ir2": "8 Y (4 at 2.93 and 4 at 2.98 Å), 4 Ir at 3.36 Å and 1 Ni at 3.45 Å"}, "lowest_mixture_of_other_formulas": [{"formula": "Y4Ir3", "space_group": "R-3m", "share_of_atoms": 0.7, "formation_energy_eV_per_atom": -0.859, "structure_is_from": "Alexandria"}, {"formula": "YNiIr", "space_group": "Imma", "share_of_atoms": 0.3, "formation_energy_eV_per_atom": -0.673, "structure_is_from": "Alexandria"}], "energy_above_that_mixture_meV_per_atom": 45}, "structure": {"cell": {"a": 3.363, "c": 17.495}, "sites": [["Y", "1a", 0, 0, 0], ["Y", "2g", 0, 0, 0.2008], ["Y", "2g", 0, 0, 0.4012], ["Ni", "1d", 0.5, 0.5, 0.5], ["Ir", "2h", 0.5, 0.5, 0.1008], ["Ir", "2h", 0.5, 0.5, 0.303]], "relaxed_in": "r²SCAN", "before_relaxation": {"source": "a calculated one from the Alexandria database", "space_group": "P4/mmm", "cell": {"a": 3.389, "c": 17.594}, "sites": [["Y", "1a", 0, 0, 0], ["Y", "2g", 0, 0, 0.2009], ["Y", "2g", 0, 0, 0.4005], ["Ni", "1d", 0.5, 0.5, 0.5], ["Ir", "2h", 0.5, 0.5, 0.1007], ["Ir", "2h", 0.5, 0.5, 0.3029]]}}, "notes_on_the_results": {"notes": ["No lower state came from starting with parallel or opposed spins. The first, coarse run had moments, which died in the relaxation."]}, "run_times": {"relaxation_and_ground_state": ["The learned potential PET-OMat, first guess at the structure, which DFT may not use (10 atoms): 11 s on 4 vCPUs (AMD EPYC).", "Our DFT code, r²SCAN single point, 10 runs: from 10 s (10 atoms, 162 k-points, light settings) to 44 s (20 atoms, 81 k-points, spin-polarised, light settings) on 4 vCPUs (AMD EPYC), summing to 3.0 min.", "Our DFT code, r²SCAN single point, 3 runs (20 atoms, spin-polarised, light settings): from 14 s (98 k-points) to 21 s (128 k-points) on 16 vCPUs (AMD EPYC), summing to 55 s.", "Our DFT code, r²SCAN relaxation, 2 runs (10 atoms, 256 k-points, spin-polarised): 25 s (6 steps) and 31 s (7 steps) on 16 vCPUs (AMD EPYC).", "Our DFT code, r²SCAN single point with band energies (10 atoms, 256 k-points, bands at 126 k-points): 9 s on 16 vCPUs (AMD EPYC).", "Our DFT code, r²SCAN single point with density of states (10 atoms, 98 k-points, 784-point k-mesh for the density of states): 16 s on 4 vCPUs (AMD EPYC).", "Our DFT code, r²SCAN+SOC single point with density of states (10 atoms, 98 k-points, 784-point k-mesh for the density of states): 24 s on 16 vCPUs (AMD EPYC).", "Together these used 52 vCPU-minutes."]}}